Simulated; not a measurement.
{"material": "Pt on In₂AsP(001)", "family": "semiconductors under one contact", "design": {"semiconductor": "In2AsP", "face": "(001)", "contact": "Pt"}, "name": "Pt on In₂AsP(001)", "semiconductor": "In2AsP", "semiconductor_face": "(001)", "contact": "Pt", "contact_structure": "fcc", "contact_space_group": "Fm-3m", "spin": "none, so any magnetic order is left out", "terminating_element": null, "segregated_element": null, "method": "Periodic cells of alternating semiconductor and contact, each with two interfaces and its own orientation of the contact, which takes the strain. The learned potential PET-MAD chose each cell's endings and arrangement. Our DFT code then relaxed all but the semiconductor's middle in r²SCAN (PAW, 480 eV). A barrier joins r²SCAN's Fermi level to the bulk's HSE06 band edges through the electrostatic potential in that middle, with spin–orbit coupling in the valence edge. It and the interface energy are means of the cell's two interfaces. The interface energy is against the bulk semiconductor and the strained contact, whose strain energy is the learned potential's, at the chemical potentials given, which are in the middle of any range that is left free, and against the pure element for any added atoms. That with no reservoir has each cell at the potentials that favour it least, of those that the two crystals allow with the difference between the two mixed elements held as given. A relaxation has settled once its forces are under 0.12 eV/Å and the next step promises under 0.03 eV, or once they are under 0.35 eV/Å and two steps have gained under 0.03 eV.", "check_against_measurements": {"summary": "The calculated electron barriers were compared with 84 published values, for cleanly laid metals and a few silicides on 16 semiconductors, and their difference between two semiconductors under one contact was 0.42 eV off (root mean square), or 0.38 eV without two partly finished cases. Diamond, SiC, GaN and ZnO were then set aside, as their barriers had been 0.6 to 1.2 eV off in separate checks of changing the contact, and on the other eleven it was 0.30 eV off, against 0.58 eV for predicting none, with barriers that were 0.16 eV too low on average, and nearly 0.4 eV on ZnS, ZnTe and CdTe. The difference between two contacts on one III–V crystal was worse than predicting none, and so was that between two nitrides or other such compounds on Si or Ge. On Ge, counting a later comparison, six of the seven contacts that were calculated under 0.35 eV measure 0.49 to 0.60. The ordered alloys, InAs, GaSb, AlSb, AlP, BP, BAs, BeTe, CdSe, the polar faces of CdS, compound contacts on any of these but Si and Ge, hole barriers, interface energies and the effect of changing the face are unchecked.", "properties": {"electron barrier": {"bar": "missed, with an error in a change of 0.42 eV, against a bar of 0.40 and 1.50 for predicting no change, once two partly finished cases are counted", "least_change_taken_as_resolved": "0.45 eV"}}, "failed": {"a barrier's change between two contacts on one III–V crystal": "an error in a change of 0.22 eV, against a bar of 0.40 and 0.17 for predicting no change", "a barrier's change between two nitrides or other such compounds on Si or Ge": "an error in a change of 0.36 eV, against a bar of 0.40 and 0.26 for predicting no change"}}, "notes": ["arsenic's chemical potential is against its layers as r²SCAN relaxed them, which lie much further apart than in grey arsenic", "every interface is clean and at 0 K; the search lets the outer 3 to 4 Å of each crystal mix, which for a reactive metal can take up most or all of the contact, as that may be only 11 Å thick", "the search is short and can miss the lowest arrangement, and the barriers have no image lowering or band bending", "the k-mesh is shifted to leave out the zone's centre, so states at a band's very edge aren't sampled; a negative barrier means that the Fermi level lies in the band, and its size is rough", "VASP supplied the band edges' small steps from the k-mesh to the true extrema, and the spin–orbit shift", "the two mixed elements' chemical potentials differ as the energies of formation of InAs and InP do, or as nearly as the contact allows", "In₂AsP is an ordered crystal, which stands for the alloy with equal parts"], "caution": "Some of these results are doubtful; see the notes after them.", "electron_barrier_eV": -0.01, "hole_barrier_eV": 0.77, "hse06_band_gap_eV": 0.75, "interface_energy_J_per_m2": null, "interface_energy_with_no_reservoir_J_per_m2": null, "values_are": "means over the cells", "cells_without_a_result": 0, "barrier_standard_error_eV": 0.19, "barrier_standard_error_is": "from the difference between a cell's two interfaces", "chemical_potentials_against_the_elements_eV": {"In": -0.37, "As": -0.39, "P": -0.37, "Pt": 0.0}, "cells": [{"contact_face": "(100)", "contact_strains_percent": [1.7, 1.6], "area_angstrom2": 72.2, "formula": "As20In38P20Pt61", "electron_barrier_eV": -0.01, "hole_barrier_eV": 0.77, "interface_energy_J_per_m2": null, "rough_electron_barriers_at_the_semiconductors_upper_and_lower_faces_from_the_field_in_its_middle_eV": [-0.2, 0.17], "k_mesh": [4, 4, 1], "largest_force_eV_per_angstrom": 0.093, "relaxation_settled": true, "thickest_mixed_layer_angstrom": 4.0, "contact_atoms": 61, "contact_atoms_over_3.6_angstrom_from_the_semiconductors": 24, "structure_from_the_learned_potential": {"lattice_angstrom": [[8.495, 0.0, 0.0], [0.0, 8.496, 0.0], [2.53, -2.555, 41.572]], "species": ["Pt", "Pt", "Pt", "Pt", "Pt", "Pt", "Pt", "Pt", "Pt", "P", "P", "P", "Pt", "In", "P", "Pt", "Pt", "Pt", "Pt", "Pt", "Pt", "Pt", "In", "In", "In", "In", "As", "As", "As", "As", "In", "In", "In", "In", "P", "P", "P", "P", "In", "In", "In", "In", "As", "As", "As", "As", "In", "In", "In", "In", "P", "P", "P", "P", "In", "In", "In", "In", "As", "As", "As", "As", "In", "In", "In", "In", "P", "P", "P", "P", "In", "In", "In", "In", "As", "As", "As", "As", "In", "In", "In", "In", "P", "P", "P", "P", "Pt", "Pt", "Pt", "In", "Pt", "In", "In", "Pt", "Pt", "In", "Pt", "Pt", "In", "As", "As", "As", "As", "Pt", "Pt", "Pt", "Pt", "Pt", "Pt", "Pt", "Pt", "Pt", "Pt", "Pt", "Pt", "Pt", "Pt", "Pt", "Pt", "Pt", "Pt", "Pt", "Pt", "Pt", "Pt", "Pt", "Pt", "Pt", "Pt", "Pt", "Pt", "Pt", "Pt", "Pt", "Pt", "Pt", "Pt", "Pt", "Pt"], "cartesian_positions_angstrom": [[2.049, 1.424, -17.031], [4.851, 1.328, -17.03], [7.606, 4.164, -16.899], [7.774, 7.009, -16.84], [7.664, 1.305, -16.902], [4.779, 4.16, -16.834], [4.864, 6.991, -16.801], [2.086, 6.964, -16.725], [1.838, 4.2, -16.702], [6.194, 2.651, -15.684], [6.37, 6.644, -15.116], [1.483, 2.499, -15.039], [0.966, 0.144, -14.928], [3.657, 0.295, -14.892], [2.128, 5.783, -14.733], [3.268, 3.743, -14.417], [6.374, 4.509, -14.269], [7.958, 2.171, -14.007], [8.528, 6.304, -13.978], [4.249, 6.351, -13.879], [6.445, 8.132, -13.444], [5.192, 2.036, -13.552], [0.32, 0.045, -12.27], [8.381, 4.226, -12.263], [4.328, 4.253, -12.013], [4.277, 8.461, -11.891], [2.051, 4.235, -10.629], [2.152, 8.497, -10.424], [6.578, 8.511, -10.53], [6.416, 4.27, -10.442], [6.379, 6.409, -8.945], [6.374, 2.126, -8.95], [2.108, 6.285, -8.961], [2.116, 2.202, -8.954], [8.495, 6.372, -7.501], [8.495, 2.124, -7.501], [4.247, 6.372, -7.501], [4.247, 2.124, -7.501], [0.0, 0.0, -6.048], [8.495, 4.248, -6.048], [4.247, 0.0, -6.048], [4.247, 4.248, -6.048], [6.371, 8.496, -4.501], [6.371, 4.248, -4.501], [2.124, 8.496, -4.501], [2.124, 4.248, -4.501], [6.371, 6.372, -2.952], [6.371, 2.124, -2.952], [2.124, 6.372, -2.952], [2.124, 2.124, -2.952], [8.495, 6.372, -1.5], [8.495, 2.124, -1.5], [4.247, 6.372, -1.5], [4.247, 2.124, -1.5], [0.0, 0.0, -0.047], [8.495, 4.248, -0.047], [4.247, 0.0, -0.047], [4.247, 4.248, -0.047], [6.371, 8.496, 1.5], [6.371, 4.248, 1.5], [2.124, 8.496, 1.5], [2.124, 4.248, 1.5], [6.371, 6.372, 3.048], [6.371, 2.124, 3.048], [2.124, 6.372, 3.048], [2.124, 2.124, 3.048], [8.495, 6.372, 4.501], [8.495, 2.124, 4.501], [4.247, 6.372, 4.501], [4.247, 2.124, 4.501], [0.0, 0.0, 5.954], [8.495, 4.248, 5.954], [4.247, 0.0, 5.954], [4.247, 4.248, 5.954], [6.371, 8.496, 7.501], [6.371, 4.248, 7.501], [2.124, 8.496, 7.501], [2.124, 4.248, 7.501], [6.302, 6.39, 9.155], [6.39, 2.123, 8.9], [2.19, 6.37, 9.104], [1.904, 2.129, 9.034], [0.034, 6.211, 10.432], [4.239, 6.483, 10.76], [-0.037, 2.121, 10.847], [3.848, 1.971, 10.817], [6.139, 1.915, 11.441], [0.133, 4.238, 11.593], [3.908, 8.455, 11.906], [1.362, 0.694, 12.549], [0.347, 6.703, 12.681], [2.531, 4.79, 12.749], [6.671, 8.162, 12.834], [4.854, 6.165, 13.117], [3.758, 2.462, 13.115], [6.32, 3.996, 13.098], [0.229, 4.316, 14.366], [6.068, 1.662, 14.493], [3.661, 8.352, 14.712], [0.069, 1.948, 14.77], [0.507, 6.665, 15.085], [5.708, 5.868, 15.422], [3.237, 3.077, 15.422], [7.366, 7.265, 16.705], [1.718, 1.615, 16.664], [7.32, 4.404, 16.747], [1.689, 4.514, 16.722], [4.591, 1.574, 16.815], [1.921, 7.383, 16.771], [7.385, 1.562, 16.835], [4.53, 4.424, 16.962], [4.596, 7.315, 17.006], [0.326, 0.194, 18.746], [0.321, 5.864, 18.758], [0.293, 3.05, 18.758], [6.038, 0.201, 18.847], [6.015, 5.835, 18.88], [5.992, 3.012, 18.852], [3.124, 0.239, 18.833], [3.092, 5.863, 18.856], [3.096, 3.027, 18.835], [7.399, 7.258, 20.768], [7.385, 4.426, 20.778], [7.38, 1.618, 20.764], [4.56, 7.277, 20.769], [4.543, 4.43, 20.776], [4.542, 1.64, 20.766], [1.708, 7.283, 20.721], [1.708, 4.43, 20.753], [1.697, 1.635, 20.745], [5.949, 5.805, 22.718], [5.922, 3.024, 22.803], [5.937, 0.251, 22.668], [3.133, 5.829, 22.715], [3.131, 3.025, 22.751], [3.113, 0.239, 22.658], [0.326, 5.818, 22.668], [0.27, 3.031, 22.709], [0.307, 0.202, 22.619]]}, "structure_relaxed_in_r2scan": {"lattice_angstrom": [[8.495, 0.0, 0.0], [0.0, 8.496, 0.0], [2.51, -2.554, 41.538]], "species": ["Pt", "Pt", "Pt", "Pt", "Pt", "Pt", "Pt", "Pt", "Pt", "P", "P", "P", "Pt", "In", "P", "Pt", "Pt", "Pt", "Pt", "Pt", "Pt", "Pt", "In", "In", "In", "In", "As", "As", "As", "As", "In", "In", "In", "In", "P", "P", "P", "P", "In", "In", "In", "In", "As", "As", "As", "As", "In", "In", "In", "In", "P", "P", "P", "P", "In", "In", "In", "In", "As", "As", "As", "As", "In", "In", "In", "In", "P", "P", "P", "P", "In", "In", "In", "In", "As", "As", "As", "As", "In", "In", "In", "In", "P", "P", "P", "P", "Pt", "Pt", "Pt", "In", "Pt", "In", "In", "Pt", "Pt", "In", "Pt", "Pt", "In", "As", "As", "As", "As", "Pt", "Pt", "Pt", "Pt", "Pt", "Pt", "Pt", "Pt", "Pt", "Pt", "Pt", "Pt", "Pt", "Pt", "Pt", "Pt", "Pt", "Pt", "Pt", "Pt", "Pt", "Pt", "Pt", "Pt", "Pt", "Pt", "Pt", "Pt", "Pt", "Pt", "Pt", "Pt", "Pt", "Pt", "Pt", "Pt"], "cartesian_positions_angstrom": [[2.094, 1.453, -17.062], [4.872, 1.309, -17.044], [7.614, 4.179, -16.932], [7.835, 7.021, -16.823], [7.683, 1.295, -16.927], [4.788, 4.166, -16.826], [4.859, 6.985, -16.799], [2.122, 6.956, -16.69], [1.808, 4.208, -16.633], [6.223, 2.652, -15.721], [6.381, 6.713, -15.136], [1.51, 2.484, -15.052], [0.999, 0.176, -14.955], [3.674, 0.283, -14.899], [2.132, 5.774, -14.713], [3.275, 3.729, -14.427], [6.372, 4.558, -14.337], [7.969, 2.197, -14.039], [8.551, 6.32, -13.973], [4.212, 6.332, -13.835], [6.42, 8.031, -13.321], [5.212, 2.024, -13.557], [0.34, 0.062, -12.3], [8.388, 4.231, -12.29], [4.334, 4.218, -12.003], [4.188, 8.45, -11.905], [2.054, 4.234, -10.628], [2.105, 8.511, -10.405], [6.547, 8.495, -10.573], [6.436, 4.259, -10.457], [6.376, 6.393, -8.966], [6.376, 2.115, -8.979], [2.107, 6.277, -8.969], [2.116, 2.22, -8.95], [8.495, 6.372, -7.501], [8.495, 2.124, -7.501], [4.247, 6.372, -7.501], [4.247, 2.124, -7.501], [0.0, 0.0, -6.048], [8.495, 4.248, -6.048], [4.247, 0.0, -6.048], [4.247, 4.248, -6.048], [6.371, 8.496, -4.501], [6.371, 4.248, -4.501], [2.124, 8.496, -4.501], [2.124, 4.248, -4.501], [6.371, 6.372, -2.952], [6.371, 2.124, -2.952], [2.124, 6.372, -2.952], [2.124, 2.124, -2.952], [8.495, 6.372, -1.5], [8.495, 2.124, -1.5], [4.247, 6.372, -1.5], [4.247, 2.124, -1.5], [0.0, 0.0, -0.047], [8.495, 4.248, -0.047], [4.247, 0.0, -0.047], [4.247, 4.248, -0.047], [6.371, 8.496, 1.5], [6.371, 4.248, 1.5], [2.124, 8.496, 1.5], [2.124, 4.248, 1.5], [6.371, 6.372, 3.048], [6.371, 2.124, 3.048], [2.124, 6.372, 3.048], [2.124, 2.124, 3.048], [8.495, 6.372, 4.501], [8.495, 2.124, 4.501], [4.247, 6.372, 4.501], [4.247, 2.124, 4.501], [0.0, 0.0, 5.954], [8.495, 4.248, 5.954], [4.247, 0.0, 5.954], [4.247, 4.248, 5.954], [6.371, 8.496, 7.501], [6.371, 4.248, 7.501], [2.124, 8.496, 7.501], [2.124, 4.248, 7.501], [6.301, 6.393, 9.166], [6.434, 2.128, 8.908], [2.21, 6.368, 9.109], [1.938, 2.127, 9.057], [0.044, 6.199, 10.447], [4.24, 6.466, 10.785], [-0.044, 2.123, 10.792], [3.853, 1.97, 10.863], [6.145, 1.872, 11.45], [0.131, 4.234, 11.601], [3.895, 8.443, 11.928], [1.339, 0.705, 12.526], [0.361, 6.684, 12.708], [2.532, 4.78, 12.726], [6.671, 8.157, 12.883], [4.842, 6.156, 13.131], [3.683, 2.447, 13.154], [6.317, 3.989, 13.076], [0.245, 4.356, 14.358], [6.038, 1.681, 14.5], [3.664, 8.319, 14.717], [0.042, 1.986, 14.781], [0.497, 6.678, 15.112], [5.678, 5.89, 15.447], [3.21, 3.067, 15.462], [7.327, 7.292, 16.674], [1.689, 1.611, 16.672], [7.332, 4.431, 16.766], [1.717, 4.547, 16.767], [4.589, 1.558, 16.816], [1.941, 7.379, 16.778], [7.369, 1.586, 16.874], [4.536, 4.42, 16.993], [4.582, 7.316, 17.069], [0.32, 0.188, 18.737], [0.319, 5.88, 18.749], [0.293, 3.056, 18.77], [6.057, 0.2, 18.872], [6.036, 5.832, 18.896], [5.99, 3.003, 18.869], [3.101, 0.253, 18.846], [3.095, 5.861, 18.887], [3.086, 3.015, 18.844], [7.415, 7.258, 20.769], [7.397, 4.427, 20.758], [7.386, 1.627, 20.754], [4.568, 7.27, 20.748], [4.552, 4.419, 20.755], [4.535, 1.639, 20.746], [1.709, 7.283, 20.715], [1.726, 4.428, 20.749], [1.687, 1.639, 20.747], [5.957, 5.777, 22.68], [5.93, 3.018, 22.785], [5.944, 0.274, 22.612], [3.148, 5.823, 22.676], [3.154, 3.026, 22.731], [3.121, 0.244, 22.615], [0.344, 5.809, 22.636], [0.269, 3.054, 22.674], [0.298, 0.211, 22.588]]}}], "notes_on_the_results": {"why_null": "Values of interface_energy_J_per_m2 and interface_energy_with_no_reservoir_J_per_m2 that aren't known to be sound are left out.", "notes": ["at electron barriers under 0.10 eV the Fermi level is inside r²SCAN's own conduction band, whose electrons may hold the barrier up", "in its cell the two crystals have mixed, so the interface isn't abrupt: the barrier there is that of the mixed layer found, and not of the contact's own crystal and face, and the interface energy includes the heat of that reaction, as far as this thin cell and short search let it go", "the search could add or remove atoms at the chemical potentials given, as if from a reservoir", "along (001) this ordered alloy is a stack of pure planes, and the search tried only three of each face's four endings, so which parent compound's layer meets the contact, and a surplus of up to a plane, may come from that limit or from only a slight preference"]}, "run_times": ["structure search with the learned potential PET-MAD, 2 runs (67 to 139 atoms): 223 to 743 s each on 16 vCPUs (AMD EPYC, Intel Xeon).", "r²SCAN relaxation in our DFT code (139 atoms): 185 s on 16 vCPUs (AMD EPYC).", "r²SCAN single point in our DFT code (139 atoms): 598 s on 60 vCPUs (AMD EPYC)."]}